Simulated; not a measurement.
{"formula": "V4CuGaC2", "space_group": "P-6m2", "property": "orbital make-up of the electronic states", "method": {"name": "r²SCAN, with Löwdin's projections of the states", "program": "our DFT code", "known_error": "In our tests on 61 crystals, our DFT code and VASP agreed within 0.05 eV on a centre and 1 point on a share nine times in ten, but another choice of orbitals often changes a share by 10 to 60% of itself, and typically moves a centre by 0.1 eV, or by 0.3 for an early metal's d and 0.7 for a metal's p."}, "notes": ["Our DFT code projects the states on free atoms' orbitals, made orthogonal by Löwdin's method, and our own script averages over energy, so counts and shares are approximate.", "A shell's centre is the mean energy of the middle 80% of its filled states, over all its element's atoms, and its marks are the means around their 10% and 90% points. Its count includes its share of the bonds, so a formally empty shell has one too.", "Energies are from the Fermi level, and states are counted down to −12 eV, or −17 for V 3d, Ga 4s, Ga 4p and C 2p. A shell may have gaps between its marks, so its centre is a mean and needn't be a level. Weight in a distant band can pull a mark far out, and the centre too.", "Densities of states are of both spins, and are converged to about 5%, except beside narrow peaks and in dips. Those at the Fermi level are averaged over about 0.1 eV, so beside a steep edge they take in its tail.", "The rest of the states lies in shells that aren't named, such as most elements' outer s, or in no orbital, as between the atoms. Most metals' empty p shells aren't projected on, so their neighbours' counts and shares take in part of that weight."], "structure": {"cell": {"a": 2.892, "c": 12.738}, "sites": [["V", "2g", 0, 0, 0.3343], ["V", "2h", "1/3", "2/3", 0.161], ["Cu", "1a", 0, 0, 0], ["Ga", "1d", "1/3", "2/3", 0.5], ["C", "2i", "2/3", "1/3", 0.2464]], "relaxed_in": "r²SCAN", "starting_structure": "a calculated one from the Open Quantum Materials Database"}, "values": {"filled_shells": {"V 3d": {"electrons_per_atom": 3.9, "centre_eV": -2.61, "lower_mark_eV": -6.5, "upper_mark_eV": -0.4}, "Cu 3d": {"electrons_per_atom": 9.7, "centre_eV": -3.07, "lower_mark_eV": -3.8, "upper_mark_eV": -2.1}, "Ga 4s": {"electrons_per_atom": 1.1, "centre_eV": -6.64, "lower_mark_eV": -9.8, "upper_mark_eV": -3.0}, "Ga 4p": {"electrons_per_atom": 2.3, "centre_eV": -3.58, "lower_mark_eV": null, "upper_mark_eV": -1.5}, "C 2p": {"electrons_per_atom": 3.3, "centre_eV": -4.69, "lower_mark_eV": -6.2, "upper_mark_eV": -3.3}}, "states_at_the_fermi_level_per_eV_per_atom": 0.6, "mean_states_per_eV_per_atom_in_ranges_from_the_fermi_level": {"−1.5 to 0 eV": 0.59, "−0.3 to 0 eV": 0.62, "0 to 0.3 eV": 0.49, "0 to 1.5 eV": 0.77}, "shares_at_the_fermi_level_percent": {"V 3d": 83, "Cu 3d": 6, "C 2p": 2, "Ga 4p": 1, "the rest": 8}, "states_at_the_fermi_level_per_eV_per_atom_of_its_element": {"V 3d": 0.99, "Cu 3d": 0.28, "Ga 4s": 0.004, "Ga 4p": 0.061, "C 2p": 0.039}}, "ground_state": {"method": "r²SCAN", "program": "our DFT code", "energy_above_hull_meV_per_atom": 78, "magnetic_order": "none"}, "notes_on_the_results": {"notes": ["Part of Ga 4p lies far down, among the s bands, which pull its lower mark down to −8.3 eV, so that isn't given as a value.", "Within 1.5 eV of the Fermi level the density of states, per eV and atom and averaged over about 0.1 eV, is highest (1.17) at +0.60 eV. Within 1.5 eV of the Fermi level it is lowest (0.38) at −0.40 eV."]}, "run_times": {"this_property": ["Our DFT code, r²SCAN single point with density of states (8 atoms, 588 k-points, 4,056-point k-mesh for the density of states): 55 s on 4 vCPUs (AMD EPYC)."]}}